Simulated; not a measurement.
{"property": "adsorption energy", "adsorbate": "MeOH", "adsorbate_name": "methanol", "adsorbate_formula": "CH4O", "surface": "bare NiSi(010), in the setting Pnma, whose b is the shortest axis", "series": ["Adsorption of water and the alcohols, ROH, on bare NiSi(010), in the setting Pnma, whose b is the shortest axis, changing the group R", "Adsorption of MeOH on bare silicides and aluminides, changing the compound"], "definition": "The energy of the slab with one adsorbate, less those of the relaxed clean slab and the free adsorbate, so that a negative one means binding. It has no zero-point, thermal or spin–orbit term.", "method": "Plane-wave PAW DFT, with a dipole correction and Gaussian smearing of 0.2 eV, extrapolated to none. r²SCAN+rVV10 relaxed the slabs at a cutoff of 570 eV with a shifted 2×2 mesh, and their energies are single points with a shifted 3×3 mesh. rev-vdW-DF2, vdW-DF2 and RPBE each relaxed the lowest structure and its references again, with no search of its own (so a looser form may be lower in it) and with the slab scaled to its own lattice, at 510 eV (570 for vdW-DF2). The free adsorbate is in a box, at Γ with 0.01 eV of smearing. The DFT code's cutoffs are the middle of a smooth edge, and its single points have its search for lower electronic states. The slab's runs have no spin.", "slab": "The slab was cut from the bulk crystal, with 5 atomic layers. The lowest 2 are held at the bulk's places. Its cell has 40 Ni and 40 Si, and one adsorbate on one side, which is 0.89 per nm².", "search": "The learned potential PET-MAD with D3 and another learned potential proposed poses from 208 starts and 48 further moves. DFT took a few steps in 10 trials, and went on to relax 4. The search was for the whole molecule, and didn't look for its reactions, whose products may lie much lower. Starts were put in contact, so a barrier may lie between the gas and a structure here.", "known_errors": "This sort of face wasn't checked against measurements. On others r²SCAN+rVV10 mostly bound small adsorbates too strongly, with mean errors of 23% for atoms, radicals and CO on bare metals, 31% for other molecules there and 41% on bare conducting compounds. Against the RPA on its own structures, on Cu, Ru, Mo and TiN, r²SCAN+rVV10 bound molecules more strongly by 0.42 eV on average (44%, in 38 cases), and atoms and radicals by 0.45 eV (12%, in 17). rev-vdW-DF2 did so by 21% and 13%. In 70 random cases, two searches that were at least as thorough as this one differed by over 0.05 eV in five (by up to 1.2 eV, or about 50%), and in a sixth only one of them found a minimum with the molecule whole. So a lower structure is missed in a few per cent or more. In 25 cases, 1.3 to 2 times the area moved the energy by 0.02 eV on average (1%), and 0.19 at most. On ten metallic faces two more held layers moved CO's and O's energies by 0.06 eV on average (2%), and by 0.13 at most.", "notes": ["This five-layer slab takes a (1×2) distortion of up to 0.5 Å, which is calculated and not a measured one, and an adsorbate can change it.", "The energies here count from a higher, metastable form."], "adsorption_energy_eV": {"r²SCAN+rVV10": -1.11, "rev-vdW-DF2": -0.9, "vdW-DF2": -0.55, "RPBE": -0.36}, "agreement": "The 4 functionals agree on the sign. They span 0.75 eV, or 68% of r²SCAN+rVV10's value.", "log10_of_the_desorption_rate_per_s": {"about": "Only an estimate, which takes the binding energy for the barrier. Its prefactor of 1e15 per second is assumed, and could be off by two or three powers of ten. Each 0.1 eV of error in the energy is about another, and r²SCAN+rVV10 mostly binds too strongly, so the true rate is probably higher, and may lie outside the range. A reaction may come first.", "150 °C": {"r²SCAN+rVV10": 2, "range_over_the_functionals": [2, 11]}, "300 °C": {"r²SCAN+rVV10": 5, "range_over_the_functionals": [5, 12]}}, "in_r²SCAN+rVV10": {"geometry": {"about": "A bond here is a distance within 0.4 Å of the sum of two covalent radii, or 0.3 Å with H.", "binding": "Its O is bonded to 1 Si of the surface.", "bonds_to_the_surface": {"adsorbate O (which had bonds to 1 C and 1 H) to surface Si": {"ang": [1.86], "bond_index_ICOBI": [0.46]}}, "height_of_its_lowest_O_over_the_outermost_Ni_and_Si_ang": 1.63, "its_most_changed_bonds_free_and_adsorbed_ang": {"O–H": [[0.96, 1.008]], "C–O": [[1.42, 1.46]], "C–H": [[1.095, 1.087], [1.095, 1.091], [1.088, 1.087]]}, "angles_free_and_adsorbed_deg": {"at its bonded O": [[108.1], [110.3]]}, "largest_move_in_the_slab_but_for_H_ang": {"Si": 0.09}, "shortest_distance_to_its_periodic_images_ang": 8.61}, "parts_of_the_energy_eV": {"straining_the_slab": 0.05, "straining_the_adsorbate": 0.11, "joining_the_two_in_those_shapes": -1.27}, "rVV10's_term_within_the_whole_eV": -0.22, "bader_charges_e": {"net_on_the_adsorbate's_atoms": -0.14, "at_its_closest_bonds_before_and_after": {"adsorbate O (which had bonds to 1 C and 1 H)": [-1.11, -1.31], "surface Si": [0.27, 0.72]}}, "dipole_of_the_free_adsorbate_debye": 1.6, "work_function_clean_and_covered_eV": [4.81, 4.09], "vibrations": {"about": "Harmonic and unscaled. The slab is fixed but for atoms bonded to the adsorbate (unless 6.5 or more times as heavy as their partner), so some modes are partly the slab's. The zero-point change is with all of it fixed. The adsorbed list has only modes with over 12% of their kinetic energy on the adsorbate. Modes against the surface are rough, and those under 100 cm⁻¹ aren't listed.", "free_per_cm": [3829, 3113, 3035, 2982, 1507, 1494, 1472, 1373, 1172, 1082, 1041, 301], "adsorbed_per_cm": [3163, 3132, 3031, 2835, 1479, 1468, 1446, 1337, 1166, 1112, 945, 694, 468, 338, 321, 249, 189, 157, 111], "change_of_zero_point_energy_on_adsorption_eV": 0.03}, "other_relaxed_structures": [{"binding": "Its O is bonded to 1 Si of the surface.", "closest_bonds": ["adsorbate O (which had bonds to 1 C and 1 H) to surface Si, 1.86 Å"], "energy_from_the_same_zero_eV": -1.05}, {"binding": "Its O is bonded to 1 Ni of the surface.", "closest_bonds": ["adsorbate O (which had bonds to 1 C and 1 H) to surface Ni, 2.10 Å"], "energy_from_the_same_zero_eV": -0.79}], "structure": {"about": "In Å, from the slab's nearest atom, with z along the outward normal.", "cell_ang": [[10.179, 0.0, 0.0], [0.0, 11.095, 0.0], [0.0, 0.0, 24.0]], "adsorbate": ["C 1.13 0.03 2.68", "O 0.49 0.80 1.61", "H 2.16 -0.19 2.39", "H 1.08 0.64 3.58", "H 0.55 -0.88 2.79", "H 1.03 1.62 1.39"], "nearest_atoms_of_the_slab": ["Si 0.00 0.00 0.00", "Si 2.58 2.72 0.10", "Ni 0.97 1.66 -1.46", "Ni 0.86 4.13 -0.01", "Ni 3.39 -1.44 -0.02", "Ni 0.88 -2.18 -0.13", "Ni -1.70 -1.45 -0.03", "Si 1.90 -0.55 -1.44", "Ni -1.57 1.06 -1.35", "Si -0.63 3.29 -1.46", "Ni 3.51 1.07 -1.38", "Si 5.10 -0.01 0.02"]}}, "as_the_other_functionals_relaxed_it": {"rev-vdW-DF2": {"lattice_longer_by_percent": 0.9, "bond_from_its_O_to_Si_ang": 1.89, "clean_slab's_largest_move_from_r²SCAN+rVV10's_scaled_one_ang": 0.5}, "vdW-DF2": {"lattice_longer_by_percent": 4.0, "bond_from_its_O_to_Si_ang": 1.98, "clean_slab's_largest_move_from_r²SCAN+rVV10's_scaled_one_ang": 0.5}, "RPBE": {"lattice_longer_by_percent": 1.8, "bond_from_its_O_to_Si_ang": 1.96}}, "orbital_levels_from_the_vacuum_eV": {"about": "An empty level within 1.2 eV of the vacuum is left out.", "r²SCAN+rVV10": {"free_adsorbate": {"highest_filled": -6.6}}}, "runs_below": "They are those on the slab with its adsorbate, and any that ran out of memory. The references' had like inputs, and are left out with their warnings. The first steps were stopped after six on purpose, which the DFT code can call a failure.", "run_times": ["relaxations with a learned potential, and not DFT (86 atoms): 17 s on one shared H100.", "search for poses with the learned potential PET-MAD-S 1.6.0 and D3 (86 atoms): 999 s on 16 vCPUs (AMD EPYC).", "r²SCAN+rVV10 first steps from several poses in the DFT code, 3 runs (86 atoms): 678 to 1,121 s each on 8 vCPUs (AMD EPYC, Intel Xeon).", "r²SCAN+rVV10 relaxation, 4 runs (86 atoms): 74 to 339 s each on 8 vCPUs (AMD EPYC).", "r²SCAN+rVV10 forces at displaced structures, for vibrations, in the DFT code (86 atoms): 2,132 s on 8 vCPUs (AMD EPYC).", "r²SCAN+rVV10 single point, 3 runs (86 atoms): 286 to 735 s each on 8 vCPUs (AMD EPYC).", "rev-vdW-DF2 relaxation (86 atoms): 449 s on 8 vCPUs (AMD EPYC).", "rev-vdW-DF2 single point (86 atoms): 131 s on 8 vCPUs (AMD EPYC).", "vdW-DF2 relaxation (86 atoms): 482 s on 8 vCPUs (AMD EPYC).", "vdW-DF2 single point (86 atoms): 136 s on 8 vCPUs (AMD EPYC).", "RPBE relaxation (86 atoms): 481 s on 8 vCPUs (AMD EPYC).", "RPBE single point (86 atoms): 118 s on 8 vCPUs (AMD EPYC)."]}